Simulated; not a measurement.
{"formula": "ZnIn2Se4", "space_group": "I-4", "property": "surface energy and band edges", "of": {"face": "(1 0 1)", "terminations": ["Se, with In at 0.85 Å beneath it as cut", "Zn, with Se at 0.68 Å beneath it as cut"]}, "method": {"name": "r²SCAN+rVV10 on a slab", "program": "dft"}, "notes": ["The cut breaks 5.5 Zn–Se (2.46 Å) and 2.7 In–Se (2.60 Å) bonds per nm², for the two new faces together.", "The slab's two sides differ, so its energy and stress are their means, and any pair of numbers is in the order of the terminations.", "The slab is bare and stoichiometric. A learned potential (PET-OMat) chose its cut.", "The remaining notes are on the crystal's structure and ground state.", "The gap in r²SCAN+rVV10 is typically 20 to 30% too narrow, by our tests."], "caution": "Some of these results are doubtful; see the notes after them.", "values": {"mean_surface_energy_J_per_m2": null, "ionisation_energy_eV": null, "electron_affinity_eV": null}, "structure": {"cell": {"a": 5.702, "c": 11.535}, "sites": [["Zn", "2a", 0, 0, 0], ["In", "2b", 0, 0, 0.5], ["In", "2c", 0, 0.5, 0.25], ["Se", "8g", 0.2153, 0.2635, 0.8685]], "relaxed_in": "r²SCAN+rVV10", "starting_structure": "a measured one from the Crystallography Open Database", "slab": {"atoms": 28, "thickness_A": 20.4, "surface_cell": {"a": 5.7, "b": 7.04, "gamma": 113.9}}}, "ground_state": {"method": "r²SCAN+rVV10", "program": "dft", "energy_above_hull_meV_per_atom": 0, "magnetic_order": "none"}, "notes_on_the_results": {"notes": ["As cut, the slab has an electric field inside, from a polar cut or from charge that passes between its sides, and it wasn't relaxed. Another termination of this face needn't have one. Such a field tilts a slab's levels, and makes its energy depend on its thickness. So its figures are unreliable, and none is given as a value."], "on_the_method": {"known_error": "None applies, since it gives no value."}}, "run_times": {"this_property": ["The learned potential PET-OMat, first guess at the structure, which DFT may not use (7 atoms): 10 s on 4 vCPUs (AMD EPYC).", "The learned potential PET-OMat, screening and relaxations of candidate slabs, 4 runs (at most 128 atoms): from 44 s (1 face) to 4.1 min (14 faces) on 16 vCPUs, summing to 7.1 min.", "r²SCAN+rVV10 single point, 24 runs: from 8 s (14 atoms, 40 k-points) to 2.8 min (56 atoms, 50 k-points, cell with vacuum) on 16 vCPUs, summing to 22 min.", "r²SCAN+rVV10 single point, 5 runs: from 10 s (7 atoms, 72 k-points) to 17 s (7 atoms, 80 k-points) on 4 vCPUs (AMD EPYC), summing to 66 s.", "r²SCAN+rVV10 relaxation in a fixed cell, 6 runs (cell with vacuum): from 27 s (28 atoms, 6 k-points, 5 steps) to 2.3 min (84 atoms, 4 k-points, 8 steps) on 16 vCPUs (AMD EPYC), summing to 6.8 min.", "r²SCAN+rVV10 single point with band energies, 3 runs (cell with vacuum): from 78 s (42 atoms, 8 k-points, bands at 18 k-points) to 3.8 min (84 atoms, 6 k-points, bands at 14 k-points) on 16 vCPUs (AMD EPYC), summing to 7.3 min.", "r²SCAN+rVV10 single point with band energies, 2 runs (7 atoms, bands at 1 k-point): 9 s (75 k-points) and 10 s (4×4×4 k-mesh) on 4 vCPUs (AMD EPYC).", "HSE06 single point, 4 runs: from 18 s (7 atoms, 75 k-points) to 3.4 min (56 atoms, 4 k-points, cell with vacuum) on 16 vCPUs, summing to 9.0 min.", "Together these used 14 vCPU-hours.", "These runs were for 7 cuts of its faces together."]}}